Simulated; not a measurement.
{"formula": "NaAgGa2Cl8", "space_group": "P-3", "property": "relaxed structure and formation energy", "method": {"name": "r²SCAN+rVV10", "program": "dft"}, "notes": ["A learned potential took the relaxation's first steps, and DFT finished it. No distortion of lower symmetry was looked for, except any that an order of spins or orbitals brings, so the crystal may be unstable against one.", "The hull is built from a list of measured and predicted phases of these elements, in the same method. Most of those were relaxed by a learned potential and then loosely by DFT, which in a few left the potential's cell as it was.", "In our tests the cohesive energies of 22 transition metals missed by 0.4 eV per atom on average, and a compound carries its elements' errors in proportion.", "A label such as Cl1 counts that element's sites, in the structure's order.", "The formation energy is relative to bcc Na, fcc Ag, α-Ga and Cl₂ molecules.", "Our list of phases has no other structure of this formula, so none was compared.", "r²SCAN+rVV10 puts Cu's and Ag's filled d levels too high, so such a compound's gap is typically 1 to 2 eV too narrow, and can close."], "structure": {"cell": {"a": 6.263, "c": 9.139}, "sites": [["Na", "1a", 0, 0, 0], ["Ag", "1b", 0, 0, 0.5], ["Ga", "2d", "1/3", "2/3", 0.2413], ["Cl", "2d", "1/3", "2/3", 0.003], ["Cl", "6g", -0.0006, 0.3349, 0.3128]], "relaxed_in": "r²SCAN+rVV10", "before_relaxation": {"source": "a calculated one from the Alexandria database", "space_group": "P-3", "cell": {"a": 6.55, "c": 9.351}, "sites": [["Na", "1a", 0, 0, 0], ["Ag", "1b", 0, 0, 0.5], ["Ga", "2d", "1/3", "2/3", 0.2361], ["Cl", "2d", "1/3", "2/3", 0.0017], ["Cl", "6g", 0.0238, 0.3332, 0.3067]]}}, "values": {"formation_energy_eV_per_atom": -1.381, "energy_above_hull_meV_per_atom": 50, "cohesive_energy_eV_per_atom": 3.12, "band_gap_eV": 3.45, "gap_is_direct": false, "least_direct_gap_eV": 3.51, "density_g_per_cm3": 2.96, "volume_Å3_per_atom": 25.87, "magnetic_order": "none", "dimensions_of_bonding": 3, "is_polar": false, "nearest_neighbours_Å": {"Ga–Cl": 2.18, "Ag–Cl": 2.71, "Na–Cl": 3.55}, "neighbours": {"Na": "12 Cl (6 at 3.55 and 6 at 3.62 Å) [NaCl₁₂ cuboctahedron]", "Ag": "6 Cl at 2.71 Å [AgCl₆ octahedron, angles 84 to 96°]", "Ga": "4 Cl at 2.18 Å [GaCl₄ tetrahedron]", "Cl1": "1 Ga at 2.18 Å and 3 Na at 3.62 Å", "Cl2": "1 Ga at 2.18 Å, 1 Ag at 2.71 Å (Ga–Cl–Ag 124°) and 1 Na at 3.55 Å"}, "lowest_mixture_of_other_formulas": [{"formula": "AgGaCl4", "space_group": "P2_1/c", "share_of_atoms": 0.5, "formation_energy_eV_per_atom": -1.174, "structure_is_by_analogy": true}, {"formula": "NaGaCl4", "space_group": "P2_12_12_1", "share_of_atoms": 0.5, "formation_energy_eV_per_atom": -1.69, "structure_is_from": "the Materials Project"}], "energy_above_that_mixture_meV_per_atom": 50}, "notes_on_the_results": {"notes": ["Through its 12 Cl, Na shares faces with 2 Ag, and edges with 6 Na and 6 Ga. Through its 6 Cl, Ag shares faces with 2 Na, and corners with 6 Ga. Through its 4 Cl, Ga shares edges with 3 Na, and corners with 3 Ag.", "No moments survive from a start with parallel spins.", "The band gap is indirect, from M to Γ. The least direct gap lies at Γ."], "on_the_method": {"known_error": "On compounds with a large volume per atom in our tests, it missed measured formation enthalpies by 0.06 eV per atom and volumes by 1.7% on average. Its competing phases and elements may have used any of our builds. Put on one zero, their energies agreed within 0.13 meV per atom in nine of ten, but about one magnetic run in fifty ended in another state."}}, "run_times": {"relaxation_and_ground_state": ["The learned potential PET-MAD, first guess at the structure, which DFT may not use (12 atoms): 13 s on 4 vCPUs (AMD EPYC).", "r²SCAN+rVV10 single point (12 atoms, 36 k-points, spin-polarised): 6 s on 4 vCPUs (AMD EPYC).", "r²SCAN+rVV10 relaxation, 2 runs (12 atoms): 4 s (36 k-points, 6 steps) and 4 s (150 k-points, 2 steps) on 16 vCPUs (AMD EPYC).", "r²SCAN+rVV10 single point with band energies (12 atoms, 36 k-points, bands at 39 k-points): 4 s on 16 vCPUs (Intel Xeon).", "r²SCAN+rVV10 single point with band energies (12 atoms, 36 k-points, bands at 10 k-points): 5 s on 4 vCPUs (AMD EPYC).", "Together these used 4.8 vCPU-minutes."]}}